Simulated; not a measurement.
{"formula": "Cs2CuI2Br4", "space_group": "I4/mmm", "property": "relaxed structure and formation energy", "method": {"name": "r²SCAN+rVV10", "program": "dft"}, "notes": ["The values with spin–orbit coupling rest on a further run, with no atom moved and the spins started along c. All the others leave it out.", "The hull is built from a list of measured and predicted phases of these elements, in the same method. Most of those were relaxed by a learned potential and then loosely by DFT, which in a few left the potential's cell as it was.", "In our tests the cohesive energies of 22 transition metals missed by 0.4 eV per atom on average, and a compound carries its elements' errors in proportion.", "The formation energy is relative to bcc Cs, fcc Cu, solid I₂ and solid Br₂.", "Our list of phases has no other structure of this formula, so none was compared.", "Without a U, the gap in r²SCAN+rVV10 of a compound with moments on an open d shell can be several times too narrow.", "r²SCAN+rVV10 can choose the wrong magnetic order, or give one to a crystal that really has none."], "caution": "Some of these results are doubtful; see the notes after them.", "values": {"formation_energy_eV_per_atom": -1.046, "energy_above_hull_meV_per_atom": 45, "cohesive_energy_eV_per_atom": 2.66, "band_gap_eV": 0.53, "gap_is_direct": false, "least_direct_gap_eV": 0.77, "density_g_per_cm3": 4.7, "volume_Å3_per_atom": 35.41, "magnetic_order": "ferromagnetic", "kind_of_order_is_decided_in_this_method": false, "net_moment_μB_per_formula_unit": 1.0, "formation_energy_with_spin_orbit_eV_per_atom": -1.046, "band_gap_with_spin_orbit_eV": 0.56, "dimensions_of_bonding": 3, "is_polar": false, "nearest_neighbours_Å": {"Cu–Br": 2.42, "I–I": 2.75, "Cs–Br": 3.77}, "neighbours": {"Cs": "8 Br at 3.77 Å and 4 I at 4.30 Å", "Cu": "4 Br at 2.42 Å and 2 I at 3.12 Å [CuBr₄I₂ octahedron, uneven bonds]", "I": "1 I at 2.75 Å, 1 Cu at 3.12 Å (I–I–Cu 180°) and 4 Cs at 4.30 Å", "Br": "1 Cu at 2.42 Å and 4 Cs at 3.77 Å"}, "lowest_mixture_of_other_formulas": [{"formula": "CsCuBr3", "space_group": "I4/mmm", "share_of_atoms": 0.556, "formation_energy_eV_per_atom": -1.117, "structure_is_by_analogy": true}, {"formula": "CsI2Br", "space_group": "Pnma", "share_of_atoms": 0.444, "formation_energy_eV_per_atom": -1.06, "structure_is_from": "the Materials Project"}], "energy_above_that_mixture_meV_per_atom": 45}, "structure": {"cell": {"a": 8.416, "c": 8.998}, "sites": [["Cs", "4d", 0, 0.5, 0.25], ["Cu", "2a", 0, 0, 0], ["I", "4e", 0, 0, 0.3473], ["Br", "8h", 0.2029, 0.2029, 0]], "relaxed_in": "r²SCAN+rVV10", "before_relaxation": {"source": "a calculated one from the Alexandria database", "space_group": "P-1", "cell": {"a": 6.818, "b": 7.352, "c": 9.789, "alpha": 100.59, "beta": 109.55, "gamma": 105.24}, "sites": [["Cs", "2i", 0.4502, 0.705, 0.2426], ["Cu", "1a", 0, 0, 0], ["I", "2i", 0.0836, 0.386, 0.419], ["Br", "2i", 0.1177, 0.2729, 0.9046], ["Br", "2i", 0.3224, 0.1711, 0.2471]]}}, "notes_on_the_results": {"notes": ["DFT reaches this structure both by itself and after a learned potential has taken the relaxation's first steps. No distortion of lower symmetry was looked for, except any that an order of spins or orbitals brings, so the crystal may be unstable against one.", "Another state ties with parallel spins, which are shown by convention.", "The crystal's relaxation began in space group P-1 with 9 atoms in the primitive cell, and ended within 0.03 Å of the higher symmetry of space group I4/mmm.", "The magnetic order is undecided, since the lowest states are too close to rank with confidence. The spins lie 7.5 Å or more apart and hardly couple, so they would be paramagnetic at all but the lowest temperatures.", "The band gap runs from the top of the valence bands at the zone-boundary point k = (0.5, 0, 0.5) in the majority spin to the bottom of the conduction bands at the zone-boundary point k = (0, 0, 1) in the other. The least direct gap within one spin lies at a point near k = (0.59, 0, 0). Here k is in the reciprocal axes of the conventional cell."], "on_the_method": {"known_error": "On compounds with a large volume per atom in our tests, it missed measured formation enthalpies by 0.06 eV per atom and volumes by 1.7% on average. Its competing phases and elements may have used any of our builds. Put on one zero, their energies agreed within 0.13 meV per atom in nine of ten, but about one magnetic run in fifty ended in another state."}}, "run_times": {"relaxation_and_ground_state": ["The learned potential PET-MAD, first guess at the structure, which DFT may not use (9 atoms): 24 s on 4 vCPUs (Intel Xeon).", "r²SCAN+rVV10 single point, 3 runs (9 atoms): from 24 s (48 k-points, light settings) to 27 s (24 k-points, spin-polarised) on 4 vCPUs (Intel Xeon), summing to 78 s.", "r²SCAN+rVV10 single point, 14 runs (spin-polarised): from 5 s (9 atoms, 48 k-points, light settings) to 51 s (9 atoms, 6×6×6 k-mesh) on 16 vCPUs, summing to 4.7 min.", "r²SCAN+rVV10 relaxation, 8 runs (spin-polarised): from 6 s (9 atoms, 36 k-points, 2 steps) to 68 s (18 atoms, 32 k-points, 8 steps) on 16 vCPUs, summing to 4.7 min.", "r²SCAN+rVV10 single point with band energies, 3 runs (9 atoms, spin-polarised): from 13 s (48 k-points, bands at 15 k-points) to 35 s (150 k-points, bands at 95 k-points) on 16 vCPUs (Intel Xeon), summing to 69 s.", "r²SCAN+rVV10+SOC single point with band energies (9 atoms, 48 k-points, bands at 15 k-points): 31 s on 16 vCPUs (Intel Xeon).", "Together these used 3.0 vCPU-hours."]}}